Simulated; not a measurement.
{"formula": "CaFe3Si4O12", "space_group": "C2", "property": "electronic permittivity and Born charges", "method": {"name": "HSE06 perturbation theory, with the ions held, on the structure from r²SCAN+U (U = 2.5 eV on Fe), in its magnetic order", "program": "dft", "known_error": "In our tests of HSE06 on 15 magnetic insulators, beside four in which it gave no value or didn't finish, the electronic permittivity was typically 6% from the measured one, and no crystal's mean error was much over 10%, except in two compounds of Eu, whose values were 20 and 51% too high."}, "notes": ["The indices and the reflectance, at normal incidence, hold well below the gap and above the vibrations, and the polarisability is by Clausius and Mossotti's relation. A single permittivity is a mean over directions, and the single index and the reflectance follow from the mean electronic permittivity. The principal indices are listed lowest first, and the birefringence is their spread.", "Tensors have x along a and y in the plane of a and b, and a Born tensor is that of the atom at its site's listed position, with a row for each direction of the field. An element's sites are numbered in the structure's order.", "The remaining notes are on the crystal's structure and ground state.", "In our tests on oxides, the gap in r²SCAN with a U missed measured ones by 0.5 eV on average, and was about as often too wide as too narrow.", "r²SCAN+U can choose the wrong magnetic order, or give one to a crystal that really has none."], "caution": "Some of these results are doubtful; see the notes after them.", "values": {"electronic_permittivity": 3.09, "refractive_index": 1.76, "principal_refractive_indices": [1.744, 1.748, 1.78], "birefringence": 0.036, "reflectance_below_the_gap": 0.075, "electronic_polarisability_Å3_per_formula_unit": 21.9, "electronic_permittivity_tensor": [[3.05, 0, 0.03], [0, 3.05, 0], [0.03, 0, 3.16]], "born_charges_e": [{"site": "Ca", "mean": 2.44, "tensor": [[2.27, 0, 0], [0, 2.44, 0], [0.14, 0, 2.6]]}, {"site": "Fe1", "mean": 2.27, "tensor": [[2.16, 0, -0.01], [0, 2.46, 0], [-0.07, 0, 2.19]]}, {"site": "Fe2", "mean": 2.34, "tensor": [[2.06, 0, 0.16], [0, 2.16, 0], [0.17, 0, 2.79]]}, {"site": "Fe3", "mean": 2.31, "tensor": [[2.39, 0, 0.03], [0, 2.45, 0], [0.01, 0, 2.1]]}, {"site": "Si1", "mean": 3.33, "tensor": [[3.37, -0.27, 0.09], [-0.07, 3.16, -0.29], [0.16, -0.24, 3.47]]}, {"site": "Si2", "mean": 3.31, "tensor": [[3.35, 0.4, 0.1], [-0.05, 3.14, 0.16], [0.04, 0.03, 3.45]]}, {"site": "O1", "mean": -1.88, "tensor": [[-1.68, 0.59, -0.25], [0.55, -2.02, 0.32], [-0.23, 0.17, -1.94]]}, {"site": "O2", "mean": -1.87, "tensor": [[-2.26, -0.04, -0.26], [-0.04, -1.65, 0.02], [-0.24, 0.02, -1.71]]}, {"site": "O3", "mean": -1.87, "tensor": [[-2.22, -0.1, -0.22], [-0.04, -1.66, 0.02], [-0.32, 0.01, -1.73]]}, {"site": "O4", "mean": -1.89, "tensor": [[-1.86, -0.67, -0.13], [-0.52, -2.12, -0.12], [-0.1, -0.02, -1.7]]}, {"site": "O5", "mean": -1.92, "tensor": [[-1.56, -0.23, 0.24], [-0.14, -1.8, 0.62], [0.23, 0.69, -2.39]]}, {"site": "O6", "mean": -1.89, "tensor": [[-1.59, 0.11, 0.34], [0.15, -1.8, -0.59], [0.32, -0.64, -2.29]]}]}, "structure": {"cell": {"a": 9.795, "b": 9.069, "c": 5.246, "beta": 106.13}, "sites": [["Ca", "2a", 0, 0.0016, 0], ["Fe", "2a", 0, 0.6129, 0], ["Fe", "2b", 0, 0.4415, 0.5], ["Fe", "2b", 0, 0.7994, 0.5], ["Si", "4c", 0.2042, 0.2898, 1.0015], ["Si", "4c", 0.2087, 0.1099, 0.51], ["O", "4c", 0.1185, 0.4378, 0.8825], ["O", "4c", 0.1195, 0.615, 0.4034], ["O", "4c", 0.1249, 0.7958, 0.9086], ["O", "4c", 0.138, 0.954, 0.4193], ["O", "4c", 0.1473, 0.221, 0.2477], ["O", "4c", 0.1507, 0.1669, 0.7597]], "relaxed_in": "r²SCAN+U (U = 2.5 eV on Fe)", "starting_structure": "a calculated one from the Materials Project"}, "ground_state": {"method": "r²SCAN+U", "program": "dft", "energy_above_hull_meV_per_atom": 7, "magnetic_order": "antiferromagnetic"}, "notes_on_the_results": {"notes": ["The structure's stability wasn't tested in HSE06. In r²SCAN+U a vibration at Γ is imaginary, at 80i cm⁻¹."]}, "run_times": {"this_property": ["HSE06 single point (40 atoms, 12 k-points, spin-polarised): 22 min on 16 vCPUs (AMD EPYC).", "HSE06 DFPT permittivity and Born charges with their ground state (40 atoms, 12 k-points, further k-points of its own for the field's response, spin-polarised): 7.5 min on 32 vCPUs (AMD EPYC).", "Together these used 9.8 vCPU-hours."]}}